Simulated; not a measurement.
{"formula": "CaMn3(CO3)4", "space_group": "R32", "property": "infrared spectrum", "method": {"name": "r²SCAN+U (U = 1.7 eV on Mn), from the harmonic vibrations at Γ and the Born charges, with those charges from Berry phases, and with the electronic permittivity in HSE06", "program": "dft", "known_error": "In our tests of r²SCAN on 200 measured infrared and Raman lines of 41 crystals, half of the frequencies were within 1.6% and nine in ten within 7%, soft ones worst, but no intensity was compared with a measurement; none of those tests was on a magnet."}, "notes": ["In our tests HSE06's electronic permittivity was 5% below the measured one in MnO, and 7 to 25% below PBEsol+U's in four oxides.", "By symmetry, the optical modes are 7A1, seen in Raman spectra alone; 12A2, seen in infrared spectra alone; and 19E, seen in both Raman and infrared spectra.", "Only a few kinds of bond are examined in naming a mode's motion, so it may also stretch others.", "The magnetic order has less symmetry than the atoms, and the modes are averaged over its domains, so any splitting that it causes is left out.", "The lines are at their harmonic, transverse frequencies, and a negative one is imaginary. Stability away from Γ wasn't calculated. Intensities are areas, averaged over directions and for a mole of the formula as it's written. A relative one has the largest as 100, and is null where symmetry forbids the line. Brackets give the direction of the field that is absorbed. Only the main shares of the kinetic energy are given.", "The remaining notes are on the crystal's structure and ground state.", "In our tests on oxides of divalent Mn or Ni, the gap in r²SCAN with a U was mostly too narrow, by up to 1.8 eV.", "r²SCAN+U can choose the wrong magnetic order, or give one to a crystal that really has none."], "structure": {"cell": {"a": 9.734, "c": 8.09}, "sites": [["Ca", "3a", 0, 0, 0], ["Mn", "9d", 0.534, 0, 0], ["C", "3b", 0, 0, 0.5], ["C", "9e", 0.4629, 0, 0.5], ["O", "9e", 0.5949, 0, 0.5], ["O", "9e", 0.868, 0, 0.5], ["O", "18f", -0.0008, 0.2003, 0.8244]], "relaxed_in": "r²SCAN+U (U = 1.7 eV on Mn)", "starting_structure": "a calculated one from the Alexandria database"}, "values": {"infrared_active_lines": 31, "strongest_line_cm-1": 1423, "its_intensity_km_per_mol": 10628, "total_intensity_km_per_mol": 16059, "highest_polar_longitudinal_frequency_cm-1": 1591, "lines": [{"frequency_cm-1": -29, "symmetry": "A2 (∥ c)", "relative_intensity": 0, "raman_active": false, "kinetic_energy": "O 69%, Ca 16%, Mn 15%", "motion": "turns CO₃ groups"}, {"frequency_cm-1": 84, "symmetry": "E (⊥ c)", "relative_intensity": 0, "raman_active": true, "kinetic_energy": "O 44%, Mn 30%, Ca 26%"}, {"frequency_cm-1": 106, "symmetry": "E (⊥ c)", "relative_intensity": 0, "raman_active": true, "kinetic_energy": "O 52%, Mn 30%", "motion": "shifts CO₃ groups"}, {"frequency_cm-1": 111, "symmetry": "A2 (∥ c)", "relative_intensity": 0, "raman_active": false, "kinetic_energy": "Mn 52%, O 40%"}, {"frequency_cm-1": 119, "symmetry": "A1", "relative_intensity": null, "raman_active": true, "kinetic_energy": "Mn 57%, O 34%"}, {"frequency_cm-1": 141, "symmetry": "E (⊥ c)", "relative_intensity": 1, "raman_active": true, "kinetic_energy": "O 60%, Mn 28%"}, {"frequency_cm-1": 146, "symmetry": "A2 (∥ c)", "relative_intensity": 1, "raman_active": false, "kinetic_energy": "O 80%"}, {"frequency_cm-1": 151, "symmetry": "A2 (∥ c)", "relative_intensity": 0, "raman_active": false, "kinetic_energy": "O 93%", "motion": "turns CO₃ groups"}, {"frequency_cm-1": 175, "symmetry": "E (⊥ c)", "relative_intensity": 2, "raman_active": true, "kinetic_energy": "O 56%, Mn 38%"}, {"frequency_cm-1": 185, "symmetry": "A2 (∥ c)", "relative_intensity": 0, "raman_active": false, "kinetic_energy": "Mn 44%, O 26%, Ca 24%"}, {"frequency_cm-1": 185, "symmetry": "E (⊥ c)", "relative_intensity": 0, "raman_active": true, "kinetic_energy": "Mn 58%, O 36%"}, {"frequency_cm-1": 210, "symmetry": "E (⊥ c)", "relative_intensity": 8, "raman_active": true, "kinetic_energy": "O 56%, Ca 32%"}, {"frequency_cm-1": 237, "symmetry": "A1", "relative_intensity": null, "raman_active": true, "kinetic_energy": "O 59%, Mn 36%"}, {"frequency_cm-1": 239, "symmetry": "E (⊥ c)", "relative_intensity": 1, "raman_active": true, "kinetic_energy": "O 84%"}, {"frequency_cm-1": 255, "symmetry": "A2 (∥ c)", "relative_intensity": 1, "raman_active": false, "kinetic_energy": "O 53%, Ca 40%"}, {"frequency_cm-1": 278, "symmetry": "E (⊥ c)", "relative_intensity": 1, "raman_active": true, "kinetic_energy": "O 66%, Mn 18%", "motion": "stretches Mn–O"}, {"frequency_cm-1": 293, "symmetry": "A2 (∥ c)", "relative_intensity": 2, "raman_active": false, "kinetic_energy": "O 68%, Mn 21%", "motion": "stretches Mn–O"}, {"frequency_cm-1": 307, "symmetry": "E (⊥ c)", "relative_intensity": 2, "raman_active": true, "kinetic_energy": "O 70%, Mn 19%", "motion": "stretches Mn–O"}, {"frequency_cm-1": 307, "symmetry": "A2 (∥ c)", "relative_intensity": 2, "raman_active": false, "kinetic_energy": "O 65%, Mn 24%", "motion": "stretches Mn–O"}, {"frequency_cm-1": 322, "symmetry": "E (⊥ c)", "relative_intensity": 6, "raman_active": true, "kinetic_energy": "O 80%", "motion": "turns CO₃ groups"}, {"frequency_cm-1": 334, "symmetry": "E (⊥ c)", "relative_intensity": 0, "raman_active": true, "kinetic_energy": "O 76%, Mn 17%", "motion": "stretches Mn–O"}, {"frequency_cm-1": 366, "symmetry": "A1", "relative_intensity": null, "raman_active": true, "kinetic_energy": "O 89%", "motion": "turns CO₃ groups"}, {"frequency_cm-1": 689, "symmetry": "E (⊥ c)", "relative_intensity": 0, "raman_active": true, "kinetic_energy": "O 92%", "motion": "bends CO₃ groups"}, {"frequency_cm-1": 703, "symmetry": "A1", "relative_intensity": null, "raman_active": true, "kinetic_energy": "O 92%", "motion": "bends CO₃ groups"}, {"frequency_cm-1": 709, "symmetry": "E (⊥ c)", "relative_intensity": 0, "raman_active": true, "kinetic_energy": "O 91%", "motion": "bends CO₃ groups"}, {"frequency_cm-1": 713, "symmetry": "A2 (∥ c)", "relative_intensity": 0, "raman_active": false, "kinetic_energy": "O 92%", "motion": "bends CO₃ groups"}, {"frequency_cm-1": 728, "symmetry": "E (⊥ c)", "relative_intensity": 0, "raman_active": true, "kinetic_energy": "O 91%", "motion": "bends CO₃ groups"}, {"frequency_cm-1": 842, "symmetry": "A2 (∥ c)", "relative_intensity": 2, "raman_active": false, "kinetic_energy": "C 78%, O 22%", "motion": "bends CO₃ groups"}, {"frequency_cm-1": 852, "symmetry": "E (⊥ c)", "relative_intensity": 0, "raman_active": true, "kinetic_energy": "C 77%, O 23%", "motion": "bends CO₃ groups"}, {"frequency_cm-1": 852, "symmetry": "A2 (∥ c)", "relative_intensity": 0, "raman_active": false, "kinetic_energy": "C 77%, O 23%", "motion": "bends CO₃ groups"}, {"frequency_cm-1": 1099, "symmetry": "A1", "relative_intensity": null, "raman_active": true, "kinetic_energy": "O 100%", "motion": "stretches C–O symmetrically"}, {"frequency_cm-1": 1101, "symmetry": "E (⊥ c)", "relative_intensity": 0, "raman_active": true, "kinetic_energy": "O 100%", "motion": "stretches C–O symmetrically"}, {"frequency_cm-1": 1110, "symmetry": "A1", "relative_intensity": null, "raman_active": true, "kinetic_energy": "O 100%", "motion": "stretches C–O symmetrically"}, {"frequency_cm-1": 1423, "symmetry": "E (⊥ c)", "relative_intensity": 100, "raman_active": true, "kinetic_energy": "C 74%, O 26%", "motion": "stretches C–O antisymmetrically"}, {"frequency_cm-1": 1445, "symmetry": "E (⊥ c)", "relative_intensity": 3, "raman_active": true, "kinetic_energy": "C 73%, O 27%", "motion": "stretches C–O antisymmetrically"}, {"frequency_cm-1": 1449, "symmetry": "A2 (∥ c)", "relative_intensity": 0, "raman_active": false, "kinetic_energy": "C 73%, O 27%", "motion": "stretches C–O antisymmetrically"}, {"frequency_cm-1": 1463, "symmetry": "A1", "relative_intensity": null, "raman_active": true, "kinetic_energy": "C 74%, O 26%", "motion": "stretches C–O antisymmetrically"}, {"frequency_cm-1": 1472, "symmetry": "E (⊥ c)", "relative_intensity": 15, "raman_active": true, "kinetic_energy": "C 73%, O 27%", "motion": "stretches C–O antisymmetrically"}]}, "ground_state": {"method": "r²SCAN+U", "program": "dft", "energy_above_hull_meV_per_atom": 15, "magnetic_order": "antiferromagnetic"}, "notes_on_the_results": {"notes": ["The Born charges, as means over directions and each element's atoms, are 2.45 for Ca, 2.51 for Mn, 2.35 for C and −1.61 for O. A line's dipole needn't follow from the mean Born charges, since their principal values run from 0.23 to 3.47 for C and from −2.82 to −0.76 for O."]}, "run_times": {"this_property": ["r²SCAN+U finite-difference Γ-point phonons with their ground state (40 atoms, 20 k-points, spin-polarised): 20 min on 16 vCPUs (Intel Xeon).", "r²SCAN+U single point with Berry-phase polarisation, 61 runs (40 atoms, 36 k-points, spin-polarised): 9 to 66 s each on 16 vCPUs, summing to 38 min.", "HSE06 single point (40 atoms, 6 k-points, spin-polarised): 29 s on 16 vCPUs (AMD EPYC).", "HSE06 DFPT permittivity and Born charges with their ground state (40 atoms, 6 k-points, further k-points of its own for the field's response, spin-polarised): 4.5 min on 32 vCPUs (Intel Xeon).", "Together these used 18 vCPU-hours."]}}